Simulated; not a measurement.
{"formula": "Ca3Ni2Si4", "space_group": "C2/m", "property": "relaxed structure and formation energy", "method": {"name": "r²SCAN", "program": "dft", "known_error": "On alloys and other crystals with few anions or none in our tests, it missed measured formation enthalpies by 0.05 eV per atom and volumes by 1.5% on average. Its competing phases and elements may have used any of our builds. Put on one zero, their energies agreed within 0.13 meV per atom in nine of ten, but about one magnetic run in fifty ended in another state."}, "notes": ["The hull is built from a list of measured and predicted phases of these elements, in the same method. Most of those were relaxed by a learned potential and then loosely by DFT, which in a few left the potential's cell as it was.", "In our tests the cohesive energies of 22 transition metals missed by 0.4 eV per atom on average, and a compound carries its elements' errors in proportion.", "The states at the Fermi level are averaged over about 0.1 eV.", "A label such as Ca1 counts that element's sites, in the structure's order.", "The formation energy is relative to fcc Ca, ferromagnetic fcc Ni and diamond Si."], "caution": "Some of these results are doubtful; see the notes after them.", "values": {"formation_energy_eV_per_atom": -0.565, "energy_above_hull_meV_per_atom": 68, "cohesive_energy_eV_per_atom": 4.37, "band_gap_eV": 0.0, "states_at_fermi_level_per_eV_per_atom": 0.44, "unenhanced_sommerfeld_coefficient_mJ_per_K2_per_mol_of_atoms": 1.03, "density_g_per_cm3": 3.41, "volume_Å3_per_atom": 18.91, "magnetic_order": "none", "dimensions_of_bonding": 3, "is_polar": false, "nearest_neighbours_Å": {"Ni–Si": 2.26, "Ca–Si": 3.01}, "neighbours": {"Ca1": "8 Si (4 at 3.01, 2 at 3.26 and 2 at 3.52 Å), 4 Ni at 3.32 Å and 6 Ca (4 at 3.78 and 2 at 3.86 Å)", "Ca2": "8 Si at 3.04 to 3.30 Å, 3 Ni (2 at 3.05 and 1 at 3.11 Å) and 5 Ca (1 at 3.18, 2 at 3.78 and 2 at 3.86 Å) [1 more Ni at 3.63 Å]", "Ni": "4 Si (3 at 2.26 and 1 at 2.34 Å) and 5 Ca (2 at 3.05, 1 at 3.11 and 2 at 3.32 Å)", "Si1": "3 Ni (2 at 2.26 and 1 at 2.34 Å), 2 Si at 2.73 Å and 6 Ca at 3.09 to 3.52 Å", "Si2": "1 Ni at 2.26 Å, 2 Si at 2.41 Å and 6 Ca at 3.01 to 3.26 Å"}, "shortest_distances_of_other_pairs_Å": {"Ni–Ni": 3.71}, "lowest_mixture_of_other_formulas": [{"formula": "CaNi2Si2", "space_group": "I4/mmm", "share_of_atoms": 0.556, "formation_energy_eV_per_atom": -0.653, "structure_is_from": "the Materials Project"}, {"formula": "CaSi", "space_group": "Cmcm", "share_of_atoms": 0.444, "formation_energy_eV_per_atom": -0.609, "structure_is_from": "the Materials Project"}], "energy_above_that_mixture_meV_per_atom": 68}, "structure": {"cell": {"a": 10.918, "b": 3.862, "c": 8.576, "beta": 109.73}, "sites": [["Ca", "2a", 0, 0, 0], ["Ca", "4i", 0.399, 0, 0.316], ["Ni", "4i", 0.3194, 0, 0.6944], ["Si", "4i", 0.1595, 0, 0.4318], ["Si", "4i", 0.2768, 0, 0.9341]], "relaxed_in": "r²SCAN", "before_relaxation": {"source": "a calculated one from the Alexandria database", "space_group": "C2/m", "cell": {"a": 10.672, "b": 4.102, "c": 8.035, "beta": 105.69}, "sites": [["Ca", "2a", 0, 0, 0], ["Ca", "4i", 0.3908, 0, 0.3096], ["Ni", "4i", 0.3131, 0, 0.6539], ["Si", "4i", 0.1205, 0, 0.416], ["Si", "4i", 0.276, 0, 0.9239]]}}, "notes_on_the_results": {"notes": ["DFT reaches this structure both by itself and after a learned potential has taken the relaxation's first steps. No distortion of lower symmetry was looked for, except any that an order of spins or orbitals brings, so the crystal may be unstable against one.", "The crystal's relaxation moved far from the starting structure.", "Another structure of this formula, one from Alexandria in space group C2/m too but with its atoms arranged differently, lies 25 meV per atom below the crystal. That structure has a formation energy of −0.590 eV per atom and 19.7 Å³ per atom, and is listed with 9 atoms in its primitive cell. On its own mesh of k-points, that structure's gap is zero in r²SCAN.", "No lower state came from starting with parallel or opposed spins."]}, "run_times": {"relaxation_and_ground_state": ["The learned potential PET-OMat, first guess at the structure, which DFT may not use (9 atoms): 9 s on 4 vCPUs (Intel Xeon).", "r²SCAN single point, 6 runs (9 atoms): from 9 s (60 k-points, spin-polarised) to 20 s (240 k-points, light settings) on 4 vCPUs (Intel Xeon), summing to 85 s.", "r²SCAN single point, 9 runs: from 8 s (9 atoms, 588 k-points) to 19 s (18 atoms, 120 k-points, spin-polarised, light settings) on 16 vCPUs (Intel Xeon), summing to 1.7 min.", "r²SCAN relaxation, 3 runs (9 atoms): from 6 s (120 k-points, 4 steps) to 22 s (240 k-points, 6 steps) on 16 vCPUs (AMD EPYC), summing to 48 s.", "r²SCAN single point with band energies (9 atoms, 240 k-points, bands at 368 k-points): 12 s on 16 vCPUs (Intel Xeon).", "Together these used 49 vCPU-minutes."]}}